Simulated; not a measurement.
{"formula": "Bi2CuSbS5", "space_group": "Cmc2_1", "property": "refractive index and optical absorption", "method": {"name": "r²SCAN by independent particles, moved to HSE06's gap, without excitons, local fields, phonons or spin–orbit coupling", "program": "dft", "known_error": "In our tests on 54 crystals with direct gaps over 1.2 eV, it missed the refractive index measured below the gap by 3% on average, while Abbe numbers were about a quarter too high, and absorption near the edge was often only half the measured."}, "notes": ["If p, d or f levels of Bi and Sb form a band edge, spin–orbit coupling mixes them, which can brighten a weak or forbidden transition, though not one that parity forbids, and can shrink the spread between polarisations.", "The onsets share the error of HSE06's gap. In our tests on 56 compounds of Tl, Pb or Bi, HSE06 without spin–orbit coupling missed the measured gap by 0.5 eV on average, and was usually too wide.", "The remaining notes are on the crystal's structure and ground state.", "The ground state's two gaps alone don't show whether spin–orbit coupling has inverted the bands.", "r²SCAN puts Cu's and Ag's filled d levels too high, so such a compound's gap is typically 0.6 to 1.1 eV too narrow, and can close.", "With spin–orbit coupling a gap in r²SCAN is usually too narrow, unless the bands are inverted, so it needn't be nearer the real one than the gap without."], "caution": "Some of these results are doubtful; see the notes after them.", "values": {"refractive_index_at_long_wavelengths": 3.48, "electronic_permittivity": 12.1, "refractive_index_at_589_nm": 4.44, "refractive_index_at_589_nm_by_polarisation": {"along a": 4.98, "along b": 4.18, "along c": 4.13}, "birefringence_at_long_wavelengths": 0.364, "birefringence_at_589_nm": 0.85, "abbe_number": null, "onset_of_direct_absorption_at_1_per_μm_eV": 1.4, "onset_above_band_gap_eV": 0.16, "onset_of_direct_absorption_at_10_per_μm_eV": 2.15, "direct_absorption_at_589_nm_per_μm": 8.6, "efficiency_of_an_ideal_solar_cell_0.5_μm_thick_by_direct_absorption_percent": 28.6}, "structure": {"cell": {"a": 3.904, "b": 17.755, "c": 12.23}, "sites": [["Bi", "4a", 0, 0.084, 0], ["Bi", "4a", 0, 0.112, 0.3926], ["Cu", "4a", 0, 0.4278, 0.1997], ["Sb", "4a", 0, 0.229, 0.6421], ["S", "4a", 0, 0.0474, 0.5988], ["S", "4a", 0, 0.2962, 0.9566], ["S", "4a", 0, 0.3029, 0.2682], ["S", "4a", 0, 0.3702, 0.6598], ["S", "4a", 0, 0.4844, 0.3692]], "relaxed_in": "r²SCAN", "starting_structure": "a calculated one from the Alexandria database"}, "ground_state": {"method": "r²SCAN", "program": "dft", "energy_above_hull_meV_per_atom": 64, "magnetic_order": "none"}, "notes_on_the_results": {"notes": ["Every transition is moved up by 0.49 eV, which makes the least direct gap 1.24 eV, as in HSE06. That is also its band gap.", "The transition across r²SCAN's least direct gap, at Γ, is forbidden or nearly so: its Kane energy 2|p|²/m is under 0.01 eV. The first transition at that point whose mean Kane energy is 1 eV or more lies 1.45 eV higher.", "Some polarisation reaches 1 per μm at 1.29 eV, and at 1.56 eV all of them do, a spread of 0.27 eV. By axis, it is first reached at 1.29 eV along a, 1.56 eV along b and 1.38 eV along c. In between, the strongest absorption falls back to 1.1 per μm, at 1.38 eV.", "Up to 8 eV, the mean ε₂, smoothed by 0.1 eV, has a peak of 16 at 3.7 eV.", "Light of 589 nm lies above the direct gap, so the index there is the real part of a complex one, which we haven't tested and which can change fast with the wavelength. The mean index rises by 0.2683 from 656 to 486 nm, for an Abbe number of 12.9, which doesn't count, since the crystal absorbs at or near those wavelengths.", "Sunlight (AM1.5G) offers 38.1 mA/cm² above the band gap of 1.24 eV, of which a film 500 nm thick on a mirror, with no reflection at its front, absorbs 33.0. With only the radiative loss of a perfect absorber with that gap, a film's efficiency would be 28.6%.", "Spin–orbit coupling, which is left out, narrows the least direct gap by 0.47 eV, and may move the onsets by as much. The absorption at 589 nm could then be much stronger. A solar cell's efficiency could be far from this one."]}, "run_times": {"this_property": ["HSE06 single point with band energies (18 atoms, 60 k-points, bands at 5 k-points): 39 s on 32 vCPUs (AMD EPYC).", "HSE06 single point (18 atoms, 60 k-points): 30 s on 32 vCPUs (AMD EPYC).", "r²SCAN single point with independent-particle optics (18 atoms, 80 k-points, 173 bands, k·p interpolation between the k-points): 2.3 min on 4 vCPUs (AMD EPYC).", "r²SCAN single point with independent-particle optics (18 atoms, 80 k-points, 1 k-point for the optics, 27 empty bands): 71 s on 4 vCPUs (AMD EPYC).", "Together these used 51 vCPU-minutes."]}}